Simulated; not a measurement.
{"formula": "K2SiF6", "space_group": "Fm-3m", "property": "Seebeck coefficient against doping and temperature", "of": {"carriers": "electrons"}, "method": {"name": "Boltzmann equation at a constant relaxation time, on HSE06's bands with spin–orbit coupling, as our own script fitted them to its levels and r²SCAN's", "program": "The DFT code and BoltzTraP2 26.3.1", "known_error": "In our only tests with gaps over 1 eV in r²SCAN, on three oxides and TiCoSb, whose gaps reach 2.2 eV, it fell short of all 14 measured coefficients, typically by a third."}, "notes": ["BoltzTraP2 interpolated the bands from 37 k-points that symmetry leaves distinct, and misses further points near the edges by about 1 meV.", "Each mass is that of one parabolic band with as many electrons and the same conductivity or Seebeck coefficient.", "While one sign of carrier conducts, the coefficient depends on how the relaxation time changes with energy, and not on its length. The second set of values has scattering in proportion to the density of states, which in doped crystals missed measurements by more, nearly always falling short, and sometimes had the wrong sign.", "The highest power factor is sought among the dopings of 10¹⁷ to 10²¹ per cm³ that give the coefficient the carriers' own sign, and leave the Fermi level within 0.5 eV of the gap.", "Doping only moves the Fermi level in the static crystal's bands, which is crude at 10²¹ per cm³. Phonon drag and polarons are left out, and whether the crystal can be so doped or so heated isn't calculated.", "The remaining notes are on the crystal's structure and ground state.", "The gap of a halide in r²SCAN is typically 25 to 35% too narrow, by our tests."], "caution": "Some of these results are doubtful; see the notes after them.", "structure": {"cell": {"a": 8.041}, "sites": [["K", "8c", 0.25, 0.25, 0.25], ["Si", "4a", 0, 0, 0], ["F", "24e", 0.2109, 0, 0]], "relaxed_in": "r²SCAN", "starting_structure": "a measured one from the Crystallography Open Database"}, "values": {"net_doping_per_cm3": [1e+18, 1e+19, 1e+20, 1e+21], "seebeck_coefficient_microvolt_per_K": {"300 K": [-419, -227, -76, null], "600 K": [-509, -312, -135, null], "900 K": [-562, -364, -178, null]}, "seebeck_coefficient_with_scattering_by_density_of_states_microvolt_per_K": {"300 K": [-371, -184, -51, null], "600 K": [-462, -268, -99, null], "900 K": [-514, -318, -138, null]}, "conductivity_over_relaxation_time_1e18_per_ohm_m_s": {"300 K": [0.05, 0.5, 4.9, null], "600 K": [0.049, 0.49, 4.8, null], "900 K": [0.048, 0.48, 4.8, null]}, "fermi_level_above_the_conduction_band_bottom_eV": {"300 K": [-0.06, 0.01, 0.13, null], "600 K": [-0.18, -0.05, 0.12, null], "900 K": [-0.31, -0.13, 0.09, null]}, "conductivity_mass_in_electron_masses": {"300 K": [0.57, 0.57, 0.58, null], "600 K": [0.57, 0.57, 0.58, null], "900 K": [0.58, 0.58, 0.59, null]}, "seebeck_mass_in_electron_masses": {"300 K": [0.56, 0.56, 0.56, null], "600 K": [0.56, 0.56, 0.57, null], "900 K": [0.57, 0.57, 0.57, null]}, "highest_power_factor_over_relaxation_time_1e10_W_per_m_K2_s": {"300 K": 3.1, "600 K": 8.8, "900 K": 16}, "doping_at_that_power_factor_per_cm3": {"300 K": 4e+19, "600 K": 1e+20, "900 K": 2e+20}, "seebeck_coefficient_at_that_power_factor_microvolt_per_K": {"300 K": -131, "600 K": -132, "900 K": -130}, "gap_of_these_bands_eV": 9.9}, "ground_state": {"method": "r²SCAN", "program": "dft", "energy_above_hull_meV_per_atom": 0, "magnetic_order": "none"}, "notes_on_the_results": {"notes": ["The bands are r²SCAN's, corrected by a fit to HSE06's own levels at 42 k-points. Near the edges the fit misses a point that is left out of it by about 1 meV, on average.", "The bands have a gap of 9.90 eV, against a gap of 8.58 eV in r²SCAN with spin–orbit coupling.", "Within 0.3 eV of their bottom, the conduction bands have minima at Γ (one valley).", "A null Seebeck coefficient at one doping is where the Fermi level would lie over 0.5 eV beyond the gap, which wasn't calculated."]}, "run_times": {"this_property": ["r²SCAN+SOC single point with band energies, 3 runs (9 atoms, 4×4×4 k-mesh): from 7 s (bands at 7 k-points) to 9 s (bands at 20 k-points) on 4 vCPUs (AMD EPYC), summing to 23 s.", "r²SCAN+SOC single point with band energies (9 atoms, 4×4×4 k-mesh, bands at 38 k-points): 6 s on 16 vCPUs (AMD EPYC).", "Gaussian-process model of a hybrid's correction to the bands, 3 runs: 1 to 2 s each on 4 vCPUs (AMD EPYC), summing to 4 s.", "HSE06+SOC single point with band energies, 2 runs (9 atoms, 4×4×4 k-mesh, light settings): 35 s (bands at 15 k-points) and 57 s (bands at 19 k-points) on 16 vCPUs (AMD EPYC).", "BoltzTraP2, band interpolation and Boltzmann transport (9 atoms, 10 bands, 37 irreducible k-points): 8 s on 4 vCPUs (AMD EPYC).", "BoltzTraP2, band interpolation and search for valleys (9 atoms, 10 bands, 37 irreducible k-points): 2 s on 4 vCPUs (AMD EPYC).", "Together these used 29 vCPU-minutes."]}}